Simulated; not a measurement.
{"what": "The passage of one K atom through monolayer 1H-MoTe₂ with O in place of one Te of the upper face.", "series": ["Metals through monolayer 1H-MoTe₂ with O in place of one Te of the upper face (the metal changes)", "K through openings in monolayer 1H-MoTe₂ (the opening changes)", "K through sheets with O in place of one chalcogen of the upper face (the sheet changes)"], "method": "Plane-wave PAW DFT in our DFT code, with a smooth cutoff about 540 eV, Gaussian smearing of 0.01 eV, a dipole correction and a search for lower electronic states at each minimum and top. Structures, and every value that names no other method, are from r²SCAN+rVV10 on Γ alone, at its own lattice constant. The values of HSE06+rVV10, rev-vdW-DF2, RPBE are single points at those structures, and not their own minima or saddles. HSE06's rVV10 has our DFT code's own fitted damping. RPBE has no dispersion. Each value under energies includes the change that r²SCAN+rVV10 gave on a Γ-centred 3×3 k-mesh. The periodic cell is neutral, with one guest, and the sheet free-standing, with no substrate, metal film or field. Energies are static, with no zero-point or thermal terms, and with collinear spin and no spin–orbit coupling.", "search": "The learned potential PET-MAD-S 1.6 proposed the structures: it dropped the atom on up to ten spots of each face (or of one, where they're alike) and put it at 16 random places in the sheet, all within 2.6 Å of the defect's middle, and relaxed 14 ways through, of which 3 had their minima relaxed in DFT. The minima and tops given here were then relaxed in r²SCAN+rVV10, with every atom free and the cell fixed, the tops by a climbing elastic band. The atom was also dropped into the widest channel in r²SCAN+rVV10 itself. The path is the lowest over all those hops, which may be joined through copies by symmetry. Hops that looked far lower than the highest weren't climbed. No path was tried on which the atom stays behind in place of one of the sheet's, so a lower route may exist. The landings and the path were chosen on the coarser k-mesh. In choosing the deepest minimum, one more within 0.15 eV of the lowest was also compared on the finer one.", "lab_check": "The barriers are unchecked, as we found no measured one for a metal's passage through a known opening. Against related measurements, mostly on supported sheets or bulk crystals, r²SCAN+rVV10 missed two of our marks. Taking a top under the free atom's energy plus 0.3 eV as passable, it gave 4 of 5 reported outcomes (3 of them inferred with DFT's help), but not the only one that was blocked, Au at bilayer silica. For K on graphene it gave a binding 46% (0.46 eV) stronger, and a height just over 7% lower, than those on graphite, against marks of 25% and 7%. It met our marks on 6 bond lengths in graphene's holes (1.2% off on average; 4 are EXAFS fits of N-doped carbon powders) and on adatoms' sites and magnetism (5 of 6 right, but not Co's site).", "known_errors": "The search can miss a lower path or minimum. A second one, with other random starts and twice the effort, moved 5 of 58 random cases' barriers by over 0.1 eV: one down by 0.4 eV (53%), and four up by 8 to 14%. Another learned potential led DFT to a barrier over 0.1 eV lower in 2 of 27 (by 4 to 5%), and to such a deeper minimum in 1 of 28 (by 7% of its binding). Cells about twice as large moved 10 barriers by 0.05 eV on average (1.5% of their mean, but 45% of the smallest), and their binding energies by up to 7%, though the cases that depend most on the k-mesh weren't among them. In 4 cases VASP, on the same structures, differed by up to 0.02 eV in the barrier (at most 8%) and up to 0.13 eV in the binding energy (29% of that one).", "definitions": "A minimum counts if the guest has pulled none of the sheet's atoms from its place and lies within 3.4 Å of the defect's axis, or else only where no other was found. A landing is the lowest such one that an atom dropped from that side relaxed into, which can lie within the sheet, or at which the proposed paths stopped at over 2.3 Å from the middle on that side, if the way from there has the same top. A barrier is the path's top over that landing, so it leaves out the energy to get away again afterwards. The binding energy is the free atom's and the empty sheet's, less that of the deepest minimum that counts, which needn't lie on the path. A height is over the sheet's middle plane, as that lies about the atom. The solid metal is bcc K.", "empty_sheet": {"cell": "Mo21O1Te41", "unstrained_lattice_constant_A": 3.54, "faces_are_alike": false, "widest_straight_channel_radius_to_the_nuclei_A": 1.92, "cell_moment_muB": {"r²SCAN+rVV10": 0.0, "HSE06+rVV10": 0.0, "rev-vdW-DF2": 0.0, "RPBE": 0.0}, "highest_filled_and_lowest_empty_level_from_the_upper_vacuum_eV": {"r²SCAN+rVV10": [-5.13, -4.0], "HSE06+rVV10": [-5.37, -3.89]}, "about": "This is the lowest form that was found from starts near the plain cut. One whose atoms have hopped to other sites could be lower.", "largest_move_as_the_opening_relaxed_A": 0.35}, "free_atom_moment_muB": {"r²SCAN+rVV10": 1.0, "HSE06+rVV10": 1.0, "rev-vdW-DF2": 1.0, "RPBE": 1.0}, "energies": {"barrier_from_above_eV": {"r²SCAN+rVV10": 5.33, "HSE06+rVV10": 5.01, "rev-vdW-DF2": 5.21, "RPBE": 5.12}, "barrier_from_below_eV": {"r²SCAN+rVV10": 4.65, "HSE06+rVV10": 4.37, "rev-vdW-DF2": 4.55, "RPBE": 4.6}, "binding_energy_eV": {"r²SCAN+rVV10": 2.38, "HSE06+rVV10": 2.53, "rev-vdW-DF2": 1.98, "RPBE": 1.49}, "top_over_the_free_atom_eV": {"r²SCAN+rVV10": 2.95, "HSE06+rVV10": 2.47, "rev-vdW-DF2": 3.23, "RPBE": 3.62}, "deepest_minimum_over_the_solid_metal_eV": {"r²SCAN+rVV10": -1.46}, "top_over_the_solid_metal_eV": {"r²SCAN+rVV10": 3.87}, "deepest_minimum_over_an_adatom_on_the_perfect_sheet_eV": {"r²SCAN+rVV10": -0.86, "HSE06+rVV10": -0.97, "rev-vdW-DF2": -0.78, "RPBE": -0.67}, "top_over_an_adatom_on_the_perfect_sheet_eV": {"r²SCAN+rVV10": 4.46, "HSE06+rVV10": 4.04, "rev-vdW-DF2": 4.43, "RPBE": 4.44}}, "agreement": {"barrier_from_above": "The 4 functionals span 0.32 eV (6% of r²SCAN+rVV10's value), and agree on the sign.", "binding_energy": "The 4 functionals span 1.04 eV (44% of r²SCAN+rVV10's value), and agree on the sign.", "top_over_the_free_atom": "The 4 functionals span 1.15 eV (39% of r²SCAN+rVV10's value), and agree on the sign."}, "rates": {"about": "log₁₀ of the passages a second of an atom at the upper landing, by Arrhenius's law with an assumed, and not calculated, attempt frequency of 10¹³ per second. It leaves out getting away on the far side, and the atom's leaving by easier ways.", "at_100_C": {"r²SCAN+rVV10": -59.0, "HSE06+rVV10": -54.7, "rev-vdW-DF2": -57.4, "RPBE": -56.2, "spread_in_decades": 4.3}, "at_400_C": {"r²SCAN+rVV10": -26.9, "HSE06+rVV10": -24.5, "rev-vdW-DF2": -26.0, "RPBE": -25.3, "spread_in_decades": 2.4}}, "landing_from_above": {"height_A": 3.6, "nearest_neighbours_A": {"O": [2.49]}, "guest_hirshfeld_moment_muB": 0.0, "guest_bader_charge_e": 0.88, "largest_move_of_a_sheet_atom_A": 0.11, "cell_moment_muB": {"r²SCAN+rVV10": 1.0, "HSE06+rVV10": 1.0, "rev-vdW-DF2": 1.0, "RPBE": 1.0}, "highest_filled_and_lowest_empty_level_from_the_upper_vacuum_eV": {"r²SCAN+rVV10": [-3.81, -3.44], "HSE06+rVV10": [-4.26, -3.34]}}, "landing_from_below": {"height_A": -4.49, "nearest_neighbours_A": {"Te": [3.39, 3.4, 3.48]}, "guest_hirshfeld_moment_muB": 0.0, "guest_bader_charge_e": 0.88, "largest_move_of_a_sheet_atom_A": 0.14, "cell_moment_muB": {"r²SCAN+rVV10": 1.0, "HSE06+rVV10": 1.0, "rev-vdW-DF2": 1.0, "RPBE": 1.0}, "highest_filled_and_lowest_empty_level_from_the_upper_vacuum_eV": {"r²SCAN+rVV10": [-4.45, -4.02], "HSE06+rVV10": [-4.9, -3.91]}}, "top_of_the_path": {"height_A": -1.66, "nearest_neighbours_A": {"O": [2.68], "Te": [2.85, 2.99, 3.0], "Mo": [3.25, 3.41, 3.42]}, "guest_hirshfeld_moment_muB": 0.01, "guest_bader_charge_e": 0.72, "sheet_bonds_opened": ["Mo–O from 2.06 to 4.17 Å", "Mo–Te from 2.74 to 6.03 Å"], "sheet_bonds_made": ["Mo–Mo from 3.70 to 2.61 Å", "Mo–Te from 4.71 to 2.89 Å", "Mo–Te from 4.63 to 2.81 Å", "Mo–Mo from 3.70 to 2.62 Å"], "largest_move_of_a_sheet_atom_A": 1.98, "cell_moment_muB": {"r²SCAN+rVV10": 1.0, "HSE06+rVV10": 1.0, "rev-vdW-DF2": 1.0, "RPBE": 1.0}, "highest_filled_and_lowest_empty_level_from_the_upper_vacuum_eV": {"r²SCAN+rVV10": [-4.76, -4.28], "HSE06+rVV10": [-5.1, -4.23]}, "energy_of_bending_the_sheet_alone_eV": 4.83}, "path": {"about": "From above to below, in r²SCAN+rVV10, without the finer mesh. Energies count from the landing from above, and the images' include the smearing's entropy.", "steps": [{"minimum_eV": 0.0, "height_A": 3.6, "nearest_neighbours_A": {"O": [2.49]}}, {"hop": "climbed", "top_eV": 5.3, "images_height_A": [3.6, 3.44, 2.36, 0.35, -1.66, -3.83, -4.41, -3.81, -2.46], "images_eV": [0.0, 2.23, 3.01, 4.37, 5.3, 3.3, 4.08, 4.23, 3.62], "images_cell_moment_muB": [1.0, 1.0, 1.0, 1.0, 1.0, 1.0, 1.0, 1.0, 1.0], "its_dips_relaxed": [{"minimum_eV": 2.6, "height_A": -4.46, "nearest_neighbours_A": {"Te": [3.35, 3.44, 3.44]}}]}, {"minimum_eV": 3.62, "height_A": -2.46, "nearest_neighbours_A": {"O": [3.02], "Te": [3.55, 3.69, 3.72, 3.72, 3.74], "Mo": [3.7, 3.73]}}, {"hop": "climbed", "top_eV": 4.36, "images_height_A": [-2.46, -2.28, -2.76, -3.6, -4.14, -4.39, -4.49, -4.43, -4.46], "images_eV": [3.62, 3.65, 3.75, 4.1, 4.32, 4.36, 4.05, 2.89, 2.6], "images_cell_moment_muB": [1.0, 1.0, 1.0, 1.0, 1.0, 1.0, 1.0, 1.0, 1.0]}, {"minimum_eV": 2.6, "height_A": -4.46, "nearest_neighbours_A": {"Te": [3.34, 3.44, 3.45]}}, {"hop": "not climbed, as it looked far lower than the highest"}, {"minimum_eV": 0.68, "height_A": -4.49, "nearest_neighbours_A": {"Te": [3.39, 3.4, 3.48]}}], "crosses_this_far_from_the_axis_A": 1.3, "higher_paths_tops_eV": [6.25]}, "structures": {"about": "Cartesian positions in Å, from r²SCAN+rVV10, of the guest and of 24 of the sheet's atoms about its way.", "cell": [[15.928, 3.065, 0.0], [-10.619, 12.261, 0.0], [0.0, 0.0, 18.0]], "empty": ["Mo -1.58 0.92 -0.10", "O 0.00 0.00 0.85", "Te 0.00 0.00 -2.14", "Te -1.72 2.95 1.76", "Te -1.78 3.04 -1.80", "Mo 3.52 -2.03 -0.02", "Mo 1.58 0.91 -0.10", "Te 3.41 0.01 1.76", "Te 3.52 0.02 -1.80", "Mo 0.00 4.06 -0.02", "Te 1.72 2.94 1.76", "Te 1.78 3.03 -1.80", "Mo 5.28 1.04 0.02", "Mo -1.74 -5.09 0.02", "Te -0.01 -6.12 1.84", "Mo -3.52 -2.03 -0.02", "Te -1.69 -2.96 1.76", "Te -1.75 -3.06 -1.80", "Te -3.40 0.02 1.76", "Te -3.52 0.02 -1.80", "Mo 1.74 -5.09 0.02", "Mo 0.00 -1.82 -0.10", "Te 1.69 -2.96 1.76", "Te 1.74 -3.06 -1.80"], "landing_from_above": ["K 0.01 -0.07 3.36", "Mo -1.59 0.98 -0.11", "O 0.00 0.10 0.87", "Te 0.00 0.07 -2.15", "Te -1.72 2.99 1.76", "Te -1.78 3.08 -1.81", "Mo 3.52 -2.03 -0.02", "Mo 1.59 0.97 -0.11", "Te 3.41 0.01 1.75", "Te 3.52 0.02 -1.80", "Mo 0.00 4.09 -0.02", "Te 1.72 2.98 1.76", "Te 1.79 3.08 -1.81", "Mo 5.28 1.04 0.02", "Mo -1.76 -5.19 0.03", "Te -0.01 -6.16 1.86", "Mo -3.52 -2.03 -0.02", "Te -1.68 -3.00 1.71", "Te -1.72 -3.10 -1.77", "Te -3.39 0.01 1.75", "Te -3.51 0.02 -1.80", "Mo 1.76 -5.20 0.04", "Mo -0.02 -1.71 -0.11", "Te 1.66 -2.99 1.71", "Te 1.70 -3.10 -1.75"], "landing_from_below": ["K 0.00 -2.44 -4.57", "Mo -1.59 0.98 -0.12", "O 0.00 0.11 0.85", "Te 0.00 0.09 -2.18", "Te -1.72 2.98 1.76", "Te -1.79 3.09 -1.82", "Mo 3.53 -2.02 -0.02", "Mo 1.59 0.97 -0.11", "Te 3.39 0.03 1.75", "Te 3.52 0.03 -1.80", "Mo 0.00 4.08 -0.02", "Te 1.72 2.97 1.76", "Te 1.79 3.08 -1.81", "Mo 5.28 1.04 0.02", "Mo -1.77 -5.21 0.03", "Te -0.01 -6.16 1.86", "Mo -3.53 -2.02 -0.02", "Te -1.67 -2.99 1.70", "Te -1.74 -3.11 -1.73", "Te -3.38 0.03 1.75", "Te -3.51 0.03 -1.80", "Mo 1.76 -5.21 0.04", "Mo -0.02 -1.69 -0.12", "Te 1.65 -2.99 1.70", "Te 1.72 -3.10 -1.72"], "top_of_the_path": ["K 0.04 -1.24 -1.99", "Mo -1.58 1.30 -0.38", "O 0.02 0.37 0.16", "Te 0.02 1.43 -2.99", "Te -1.70 3.03 1.68", "Te -1.93 3.44 -1.93", "Mo 3.67 -2.11 -0.01", "Mo 1.56 1.36 -0.37", "Te 3.17 0.08 1.57", "Te 3.43 0.00 -1.85", "Mo -0.01 4.20 -0.09", "Te 1.72 3.07 1.70", "Te 1.95 3.49 -1.92", "Mo 5.22 1.04 0.00", "Mo -2.12 -5.31 0.12", "Te 0.00 -6.02 1.86", "Mo -3.67 -2.11 -0.04", "Te -1.87 -3.09 1.78", "Te -2.04 -3.39 -1.80", "Te -3.16 0.03 1.58", "Te -3.45 -0.02 -1.88", "Mo 2.13 -5.33 0.14", "Mo 0.01 -3.80 0.00", "Te 1.87 -3.09 1.80", "Te 2.07 -3.43 -1.79"]}, "run_times": ["relaxation with r²SCAN+rVV10 in our DFT code (3 atoms): 9 s on 8 vCPUs (AMD EPYC).", "starting structures, relaxed by the learned potential PET-MAD-S 1.6 (63 atoms): 37 s on 4 vCPUs (AMD EPYC).", "r²SCAN+rVV10 relaxations in our DFT code, with searches for lower electronic states, 16 runs (63 to 64 atoms): 151 to 981 s each on 16 vCPUs (AMD EPYC, Intel Xeon).", "a search for resting places and paths, by the learned potential PET-MAD-S 1.6 (64 atoms): 1,185 s on 8 vCPUs (AMD EPYC).", "r²SCAN+rVV10 climbing elastic band in our DFT code, with a search for lower electronic states at its top, 4 runs (64 atoms): 2,786 to 5,276 s each on 16 vCPUs (AMD EPYC, Intel Xeon).", "single points in our DFT code, with searches for lower electronic states, by r²SCAN+rVV10, rev-vdW-DF2, RPBE, 6 runs (1 to 64 atoms): 37 to 3,262 s each on 16 vCPUs (AMD EPYC, Intel Xeon 6975P-C).", "HSE06+rVV10 single point in our DFT code, started from r²SCAN+rVV10's, with searches for lower electronic states, 3 runs (64 atoms): 69 to 133 s each on one H100.", "single points in our DFT code, with searches for lower electronic states, by r²SCAN+rVV10 (63 atoms): 422 s on 16 vCPUs (AMD EPYC).", "HSE06+rVV10 single point in our DFT code, started from r²SCAN+rVV10's, with searches for lower electronic states, 2 runs (1 to 63 atoms): 16 to 50 s each on one H200.", "r²SCAN+rVV10 relaxation of the solid metal in our DFT code (1 atoms): 11 s on 8 vCPUs (AMD EPYC)."]}